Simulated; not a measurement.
{"formula": "Pb2Mo(PO4)(P2O7)", "space_group": "P2_1/c", "property": "magnetic ground state among collinear orders", "method": {"name": "r²SCAN+U (U = 2.7 eV on Mo)", "program": "dft", "known_error": "On oxides and halides with a U in our tests, it told rightly whether a magnet has a net moment or is an antiferromagnet in 158 of 184, missed measured ordered moments by 0.3 μB on average, and gave an order to 10 of 11 that really have none. Its competing phases and elements may have used any of our builds. Put on one zero, their energies agreed within 0.13 meV per atom in nine of ten, but about one magnetic run in fifty ended in another state."}, "notes": ["The moments are spins alone, and a site's is that within a sphere whose radius is about 0.4 of its atom's shortest bond. That holds only a third to three quarters of a 4d or 5d ion's spin.", "The values with spin–orbit coupling rest on a further run, with no atom moved and the spins started along c. All the others leave it out.", "The gap in r²SCAN+U may be too narrow, but a U on Mo or W can also open a gap in a crystal that is really a metal."], "caution": "Some of these results are doubtful; see the notes after them.", "values": {"magnetic_order": "antiferromagnetic", "kind_of_order_is_decided_in_this_method": true, "net_moment_μB_per_formula_unit": 0.0, "site_moments_μB": {"Mo": [1.76, -1.76]}, "with_spin_orbit": {"sizes_of_spin_moments_μB": {"Mo": 1.76}}, "without_it_on_the_same_k_points": {"sizes_of_spin_moments_μB": {"Mo": 1.76}}, "list_of_orders": [{"order": "the ground state's order (spins opposed in all of the Mo–Mo pairs at 5.40 Å, none at 6.18 Å and none at 6.58 Å)", "energy_meV_per_magnetic_atom": -1.0}, {"order": "spins opposed in all of the Mo–Mo pairs at 5.40 Å, half at 6.18 Å and none at 6.58 Å", "energy_meV_per_magnetic_atom": -0.7}, {"order": "spins opposed in all of the Mo–Mo pairs at 5.40 Å, none at 6.18 Å and all at 6.58 Å", "energy_meV_per_magnetic_atom": -0.4}, {"order": "spins opposed in all of the Mo–Mo pairs at 5.40 Å, all at 6.18 Å and none at 6.58 Å", "energy_meV_per_magnetic_atom": -0.4}, {"order": "parallel spins", "energy_meV_per_magnetic_atom": 0}]}, "structure": {"cell": {"a": 6.584, "b": 7.077, "c": 20.091, "beta": 99.6}, "sites": [["Pb", "4e", 0.1697, 0.023, 0.2703], ["Pb", "4e", 0.1751, 0.1211, 0.5755], ["Mo", "4e", 0.4497, 0.6309, 0.6223], ["P", "4e", 0.0693, 0.1439, 0.9111], ["P", "4e", 0.3151, 0.6937, 0.4549], ["P", "4e", 0.3174, 0.5314, 0.2271], ["O", "4e", 0.0257, 0.1848, 0.4513], ["O", "4e", 0.13, 0.5526, 0.6256], ["O", "4e", 0.1741, 0.6715, 0.9113], ["O", "4e", 0.1797, 0.6789, 0.2522], ["O", "4e", 0.1814, 0.5057, 0.4656], ["O", "4e", 0.1869, 0.1441, 0.7037], ["O", "4e", 0.2227, 0.1809, 0.863], ["O", "4e", 0.3925, 0.7352, 0.026], ["O", "4e", 0.409, 0.6008, 0.1645], ["O", "4e", 0.4934, 0.516, 0.7194], ["O", "4e", 0.495, 0.6309, 0.4208]], "relaxed_in": "r²SCAN+U (U = 2.7 eV on Mo)", "starting_structure": "a measured one from the Crystallography Open Database"}, "ground_state": {"method": "r²SCAN+U", "program": "dft", "energy_above_hull_meV_per_atom": 0}, "notes_on_the_results": {"notes": ["By their coarse meshes of k-points, the list's energies can be several meV off.", "Spins are opposed in all of the Mo–Mo pairs at 5.40 Å and in none at 6.18 Å. The spins form (001) layers 4.8 to 5.1 Å apart, two up and two down.", "This is the lowest state found from 14 collinear starts. The list's distances and energies, per Mo, are from rougher runs with fewer k-points, on the structure relaxed from parallel spins. With the full k-points, and relaxed only where that promised a gain, this state lies 1.0 meV per Mo below parallel spins. Relaxing this order promised next to no gain, so its structure is the one to which the parallel start relaxed. The list leaves out further states, from −0.2 up.", "The ground state's band edges weren't searched for again with spin–orbit coupling, so its gap with that may be too wide."]}}